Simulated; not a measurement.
{"formula": "YMg6Ti", "space_group": "P4/mmm", "property": "orbital make-up of the electronic states", "method": {"name": "r²SCAN, with Löwdin's projections of the states", "program": "our DFT code", "known_error": "In our tests on 61 crystals, our DFT code and VASP agreed within 0.05 eV on a centre and 1 point on a share nine times in ten, but another choice of orbitals often changes a share by 10 to 60% of itself, and typically moves a centre by 0.1 eV, or by 0.3 for an early metal's d and 0.7 for a metal's p."}, "notes": ["Our DFT code projects the states on free atoms' orbitals, made orthogonal by Löwdin's method, and our own script averages over energy, so counts and shares are approximate.", "A shell's centre is the mean energy of the middle 80% of its filled states, over all its element's atoms, and its marks are the means around their 10% and 90% points. Its count includes its share of the bonds, so a formally empty shell has one too.", "Energies are from the Fermi level, and states are counted down to −17 eV. A shell may have gaps between its marks, so its centre is a mean and needn't be a level. Weight in a distant band can pull a mark far out, and the centre too.", "Densities of states are of both spins, and are converged to about 5%, except beside narrow peaks and in dips. Those at the Fermi level are averaged over about 0.1 eV, so beside a steep edge they take in its tail.", "The d shell of Y is wide enough to take in part of the neighbours' states, so its weight in the filled states and at the Fermi level can be too high.", "The remaining notes are on the crystal's structure and ground state.", "r²SCAN can give a metal moments that are too large, or that the real one lacks, and can choose the wrong order."], "caution": "Some of these results are doubtful; see the notes after them.", "structure": {"cell": {"a": 6.486, "c": 4.365}, "sites": [["Y", "1a", 0, 0, 0], ["Mg", "2f", 0, 0.5, 0], ["Mg", "4k", 0.2613, 0.2613, 0.5], ["Ti", "1c", 0.5, 0.5, 0]], "relaxed_in": "r²SCAN", "starting_structure": "a calculated one from the Alexandria database"}, "values": {"filled_shells": {"Y 4d": {"electrons_per_atom": 3.1, "centre_eV": -1.21, "lower_mark_eV": -3.1, "upper_mark_eV": -0.4}, "Ti 3d": {"electrons_per_atom": 3.3, "centre_eV": -1.02, "lower_mark_eV": -2.3, "upper_mark_eV": -0.5}}, "states_at_the_fermi_level_per_eV_per_atom": 0.29, "mean_states_per_eV_per_atom_in_ranges_from_the_fermi_level": {"−1.5 to 0 eV": 0.66, "−0.3 to 0 eV": 0.25, "0 to 0.3 eV": 0.28, "0 to 1.5 eV": 0.61}, "shares_at_the_fermi_level_percent": {"Y 4d": 25, "Ti 3d": 22, "the rest": 54}, "states_at_the_fermi_level_per_eV_per_atom_of_its_element": {"Y 4d": 0.56, "Ti 3d": 0.5}}, "ground_state": {"method": "r²SCAN", "program": "our DFT code", "energy_above_hull_meV_per_atom": 52, "magnetic_order": "antiferromagnetic"}, "notes_on_the_results": {"notes": ["Within 1.5 eV of the Fermi level the density of states, per eV and atom and averaged over about 0.1 eV, is highest (1.21) at −0.75 eV. It stays above half of that from −1.18 to −0.43 eV. Within 1.5 eV of the Fermi level it is lowest (0.24) at −0.15 eV.", "The rest of the states lies in shells that aren't named, such as most elements' outer s, or in no orbital, as between the atoms. At the Fermi level it is so large that the named shells are a poor description. Most metals' empty p shells aren't projected on, so their neighbours' counts and shares take in part of that weight."]}, "run_times": {"this_property": ["Our DFT code, r²SCAN single point with density of states (16 atoms, 144 k-points, 800-point k-mesh for the density of states, spin-polarised): 36 s on 16 vCPUs (AMD EPYC)."]}}